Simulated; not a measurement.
{"formula": "DyAl", "space_group": "Pbcm", "property": "electric field gradients and quadrupole couplings", "method": {"name": "r²SCAN", "program": "our DFT code", "known_error": "In our tests on 74 crystals, 83 quadrupole couplings of various elements lay typically 10% from the measured ones, and within 25% four times in five, though small ones can be far off."}, "notes": ["The gradients are for atoms at rest. Vzz is the tensor's principal value of largest size. A coupling is the size of eQVzz/h, for the isotope's tabulated quadrupole moment Q (Stone, IAEA, INDC(NDS)-0833, 2021). A site's number counts its element's sites in the structure's order.", "In our tests on five metals of lanthanides with 4f in the core, each relaxed in both codes, our DFT code's and VASP's gradients at atoms other than the lanthanide and Pt differed by up to a quarter, and small ones and their asymmetries by more.", "Any hyperfine field from the 4f moments of Dy is left out.", "The remaining notes are on the crystal's structure and ground state.", "Dy is calculated as trivalent, with its 4f electrons held in the core, so their moment and levels are left out. Its PAW file is pslibrary's, regenerated with an added f projector that was set by agreement with VASP."], "caution": "Some of these results are doubtful; see the notes after them.", "values": {"sites": {"Dy1": {"Vzz_1e21_V_per_m2": null}, "Dy2": {"Vzz_1e21_V_per_m2": null}, "Al1": {"Vzz_1e21_V_per_m2": 1.05, "asymmetry": 0.15, "Vzz_axis": "towards a neighbouring Al", "isotope": "27Al", "quadrupole_coupling_size_MHz": 3.72, "highest_NQR_line_MHz": 1.11}, "Al2": {"Vzz_1e21_V_per_m2": -1.58, "asymmetry": 0.41, "Vzz_axis": "at 83° to its shortest bond (to Al)", "isotope": "27Al", "quadrupole_coupling_size_MHz": 5.6, "highest_NQR_line_MHz": 1.63}}}, "structure": {"cell": {"a": 5.812, "b": 11.384, "c": 5.596}, "sites": [["Dy", "4d", 0.0967, 0.1669, 0.25], ["Dy", "4d", 0.336, 0.4851, 0.25], ["Al", "4c", 0.5666, 0.25, 0], ["Al", "4d", 0.1638, 0.9008, 0.25]], "relaxed_in": "r²SCAN", "starting_structure": "a calculated one from the Materials Project"}, "ground_state": {"method": "r²SCAN", "program": "our DFT code", "energy_above_hull_meV_per_atom": 0, "magnetic_order_without_4f_moments": "none"}, "notes_on_the_results": {"notes": ["In 10²¹ V/m², Vzz comes out as +10.8 (asymmetry 0.92) at Dy1 and +11.0 (asymmetry 0.99) at Dy2. That isn't given as a value, since the 4f electrons are frozen as a round shell, which leaves out their own gradient.", "By Löwdin's projections, Al1's p orbital along the axis of Vzz holds 0.72 electrons, and the two across it 0.84 each on average; Al2's p orbital along the axis of Vzz holds 0.91 electrons, and the two across it 0.78 each on average. These counts move charge from anions to cations, so they compare only between sites with like neighbours, and to about 0.03 electron. In our tests an imbalance of under 0.2 electron followed the gradient poorly.", "Where the asymmetry is near 1, Vzz's sign and axis say little.", "The remaining notes are on the crystal's structure and ground state.", "Learned potentials relaxed some other structures of this formula and put them higher, and DFT didn't calculate them, so one may still be lower."]}, "run_times": {"this_property": ["Our DFT code, r²SCAN single point with electric field gradients, 2 runs (16 atoms): 9 s (252 k-points) and 15 s (540 k-points) on 16 vCPUs (AMD EPYC).", "Our DFT code, r²SCAN single point (16 atoms, 252 k-points): 17 s on 16 vCPUs (AMD EPYC).", "Together these used 11 vCPU-minutes."]}}